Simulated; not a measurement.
{"formula": "Pt6AgZn", "space_group": "P4/mmm", "property": "electric field gradients and quadrupole couplings", "method": {"name": "r²SCAN", "program": "dft", "known_error": "These runs use's own PAW data, which differ from the ground state's."}, "notes": ["The gradients are for atoms at rest. Vzz is the tensor's principal value of largest size. A coupling is the size of eQVzz/h, for the isotope's tabulated quadrupole moment Q (Stone, IAEA, INDC(NDS)-0833, 2021). A site's number counts its element's sites in the structure's order.", "Spin–orbit coupling is left out, which can move the gradients at and beside Pt. In our tests it moved some heavy elements' by next to nothing, and Bi's in Bi₂Se₃ by over half."], "caution": "Some of these results are doubtful; see the notes after them.", "structure": {"cell": {"a": 3.937, "c": 7.85}, "sites": [["Pt", "1a", 0, 0, 0], ["Pt", "1b", 0, 0, 0.5], ["Pt", "4i", 0, 0.5, 0.258], ["Ag", "1c", 0.5, 0.5, 0], ["Zn", "1d", 0.5, 0.5, 0.5]], "relaxed_in": "r²SCAN", "starting_structure": "a calculated one from the Alexandria database"}, "values": {"sites": {"Pt1": {"Vzz_1e21_V_per_m2": -2.37, "asymmetry": 0.0, "Vzz_axis": "along c"}, "Pt2": {"Vzz_1e21_V_per_m2": -7.93, "asymmetry": 0.0, "Vzz_axis": "along c"}, "Pt3": {"Vzz_1e21_V_per_m2": -6.75, "asymmetry": 0.18, "Vzz_axis": "at right angles to c"}, "Ag": {"Vzz_1e21_V_per_m2": 0.17, "asymmetry": 0.0}, "Zn": {"Vzz_1e21_V_per_m2": -0.76, "asymmetry": 0.0, "isotope": "67Zn", "quadrupole_coupling_size_MHz": 2.23, "highest_NQR_line_MHz": 0.67}}}, "ground_state": {"method": "r²SCAN", "program": "dft", "energy_above_hull_meV_per_atom": 36, "magnetic_order": "none"}, "notes_on_the_results": {"notes": ["By Löwdin's projections in the DFT code, Pt1's d orbitals hold 9.07 electrons, and dxy + dx²−y² − (dxz + dyz)/2 − dz² is +0.10, with z along the axis of Vzz; Pt2's d orbitals hold 9.03 electrons, and dxy + dx²−y² − (dxz + dyz)/2 − dz² is +0.11, with z along the axis of Vzz; Pt3's d orbitals hold 9.05 electrons, and dxy + dx²−y² − (dxz + dyz)/2 − dz² is +0.10, with z along the axis of Vzz. These counts move charge from anions to cations, so they compare only between sites with like neighbours, and to about 0.03 electron. A positive imbalance makes Vzz more positive, but uneven p orbitals, which aren't counted, often outweigh it.", "The gradient at Pt1, Pt2 and Pt3 is what is left of large parts that cancel.", "At Ag and Zn, a coarser mesh of k-points may change the gradient by up to a quarter, or by 0.04 × 10²¹ V/m² where it is small.", "We haven't compared a gradient at Pt1, Pt2 and Pt3 with measurement, so the known error doesn't cover it."]}, "run_times": {"this_property": ["r²SCAN single point with electric field gradients (8 atoms, 3,150 k-points): 51 s on 4 vCPUs (Intel Xeon).", "r²SCAN single point with electric field gradients on a coarser k-mesh as a check (8 atoms, 1,536 k-points): 44 s on 4 vCPUs (Intel Xeon).", "r²SCAN single point (8 atoms, 810 k-points): 27 s on 4 vCPUs (AMD EPYC).", "Together these used 8.1 vCPU-minutes."]}}